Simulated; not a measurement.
{"formula": "Ag3CuF6", "space_group": "P2_1/c", "property": "effective masses", "method": {"name": "r²SCAN without spin–orbit coupling or phonons, as the bare bands' conductivity masses, averaged over each edge's carriers at 300 K", "program": "The DFT code and BoltzTraP2 26.3.1", "known_error": "We have no test on magnets or on bands as narrow as its electrons' and holes', whose masses depend strongly on the functional, and whose real carriers often hop as small polarons."}, "notes": ["A carrier's mass is the harmonic mean over directions.", "The distance to the next band is the least at one k-point, among the states within 0.1 eV of the edge.", "The moments are held in their order, which a real crystal may have lost at 300 K. Another order, even of nearly the same energy, can halve or double a heavy mass.", "Values are capped at 50 mₑ. A heavier mass is only rough, and the interpolation's noise can make it far too light.", "The remaining notes are on the crystal's structure and ground state.", "r²SCAN can choose the wrong magnetic order, or give one to a crystal that really has none."], "caution": "Some of these results are doubtful; see the notes after them.", "structure": {"cell": {"a": 5.666, "b": 5.894, "c": 9.676, "beta": 123.96}, "sites": [["Ag", "2a", 0, 0, 0], ["Ag", "4e", 0.2226, 0.0597, 0.7472], ["Cu", "2d", 0.5, 0, 0.5], ["F", "4e", 0.1752, 0.1744, 0.4522], ["F", "4e", 0.2715, 0.7294, 0.4334], ["F", "4e", 0.3903, 0.0477, 0.2754]], "relaxed_in": "r²SCAN", "starting_structure": "a calculated one from the Open Quantum Materials Database"}, "values": {"electron_mass_mₑ": 5.7, "electron_masses_by_direction_mₑ": {"at 8° from a": 3.0, "at 8° from the normal to the ab plane": 5.3, "along b": "over 50"}, "electron_density_of_states_mass_mₑ": 11, "effective_density_of_conduction_states_at_300_K_per_cm3": 9.2e+20, "distance_to_the_next_conduction_band_of_its_spin_eV": 0.0, "hole_mass_mₑ": 14, "hole_masses_by_direction_mₑ": {"at 5° from the normal to the ab plane": 11, "along b": 13, "at 5° from a": 19}, "hole_density_of_states_mass_mₑ": 13, "effective_density_of_valence_states_at_300_K_per_cm3": 1.2e+21, "distance_to_the_next_valence_band_of_its_spin_eV": 0.0}, "ground_state": {"method": "r²SCAN", "program": "dft", "energy_above_hull_meV_per_atom": 0, "magnetic_order": "antiferromagnetic"}, "notes_on_the_results": {"notes": ["Electrons: 3.05 mₑ at 8° from a, 5.33 at 8° from the normal to the ab plane and 170 along b, with a harmonic mean of 5.75. Their density-of-states mass, with all bands and valleys, is 11.0 mₑ. At the edge's own wavevector, the next band of its spin lies 0.01 eV higher. Among the states within 0.1 eV of the edge, that vertical distance falls to zero.", "The gap of these bands, 0.66 eV, is well under HSE06's, 1.59, but HSE06 can overstate the gaps of such compounds, so either may be the nearer.", "The magnetic cell is twice as large as the crystal's primitive cell. That folds the bands, so the next band can be the same one, brought from another wavevector.", "The remaining notes are on the crystal's structure and ground state.", "Without a U, the gap in r²SCAN of a compound with moments on an open d shell can be several times too narrow."]}, "run_times": {"this_property": ["r²SCAN single point with band energies, 11 runs (40 atoms, 80 k-points, spin-polarised): from 93 s (bands at 2 k-points) to 5.4 min (bands at 160 k-points) on 16 vCPUs (AMD EPYC), summing to 46 min.", "BoltzTraP2, band interpolation and Boltzmann transport (40 atoms, 52 bands, 622 irreducible k-points): 39 s on 4 vCPUs (AMD EPYC).", "Together these used 12 vCPU-hours."]}}